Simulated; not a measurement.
{"formula": "Rb(NH3)2I", "space_group": "C2/c", "property": "electric field gradients and quadrupole couplings", "method": {"name": "r²SCAN+rVV10", "program": "dft", "known_error": "In our tests on 74 crystals, 83 quadrupole couplings of various elements lay typically 10% from the measured ones, and within 25% four times in five, though small ones can be far off."}, "notes": ["The gradients are for atoms at rest. Vzz is the tensor's principal value of largest size. A coupling is the size of eQVzz/h, for the isotope's tabulated quadrupole moment Q (Stone, IAEA, INDC(NDS)-0833, 2021). A site's number counts its element's sites in the structure's order.", "Spin–orbit coupling is left out, which can move the gradients at and beside I. In our tests it moved some heavy elements' by next to nothing, and Bi's in Bi₂Se₃ by over half.", "Our tests had no ²H, and no ¹⁴N in a molecule. Where water or a CH₃, NH₃ or NH₄ group turns, a measured coupling is an average, and can be far smaller.", "The remaining notes are on the crystal's structure and ground state.", "The gap in r²SCAN+rVV10 is typically 20 to 30% too narrow, by our tests.", "With spin–orbit coupling a gap in r²SCAN+rVV10 is usually too narrow, so it needn't be nearer the real one than the gap without."], "structure": {"cell": {"a": 6.649, "b": 14.97, "c": 7.118, "beta": 121.79}, "sites": [["Rb", "4e", 0, 0.0027, 0.25], ["N", "8f", 0.1895, 0.1488, 0.604], ["H", "8f", 0.0672, 0.1975, 0.5672], ["H", "8f", 0.2249, 0.3347, 0.4748], ["H", "8f", 0.1902, 0.3447, 0.231], ["I", "4e", 0, 0.6212, 0.25]], "relaxed_in": "r²SCAN+rVV10", "starting_structure": "a calculated one from the Alexandria database"}, "values": {"sites": {"Rb": {"Vzz_1e21_V_per_m2": -2.25, "asymmetry": 0.58, "isotope": "87Rb", "quadrupole_coupling_size_MHz": 7.28, "highest_NQR_line_MHz": 3.84}, "N": {"Vzz_1e21_V_per_m2": -7.74, "asymmetry": 0.03, "isotope": "14N", "quadrupole_coupling_size_MHz": 3.83, "highest_NQR_line_MHz": 2.9}, "H1": {"Vzz_1e21_V_per_m2": 3.57, "asymmetry": 0.12, "isotope": "2H", "quadrupole_coupling_size_MHz": 0.247, "highest_NQR_line_MHz": 0.193}, "H2": {"Vzz_1e21_V_per_m2": 3.58, "asymmetry": 0.11, "isotope": "2H", "quadrupole_coupling_size_MHz": 0.248, "highest_NQR_line_MHz": 0.193}, "H3": {"Vzz_1e21_V_per_m2": 3.56, "asymmetry": 0.12, "isotope": "2H", "quadrupole_coupling_size_MHz": 0.246, "highest_NQR_line_MHz": 0.192}, "I": {"Vzz_1e21_V_per_m2": 4.97, "asymmetry": 0.28, "Vzz_axis": "along c", "isotope": "127I", "quadrupole_coupling_size_MHz": 82.6, "highest_NQR_line_MHz": 24.4}}}, "ground_state": {"method": "r²SCAN+rVV10", "program": "dft", "energy_above_hull_meV_per_atom": 10, "magnetic_order": "none"}, "notes_on_the_results": {"notes": ["By Löwdin's projections, I's p orbital along the axis of Vzz holds 1.89 electrons, and the two across it 1.92 each on average. These counts move charge from anions to cations, so they compare only between sites with like neighbours, and to about 0.03 electron. In our tests an imbalance of under 0.2 electron followed the gradient poorly."]}, "run_times": {"this_property": ["r²SCAN+rVV10 single point with electric field gradients (20 atoms, 144 k-points): 8 s on 16 vCPUs (Intel Xeon).", "r²SCAN+rVV10 single point (20 atoms, 144 k-points): 7 s on 16 vCPUs (AMD EPYC).", "Together these used 4.0 vCPU-minutes."]}}